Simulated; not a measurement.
{"formula": "Cd3Se2S", "space_group": "Cc", "property": "electronic permittivity and Born charges", "method": {"name": "HSE06 perturbation theory, with the ions held, on the structure from r²SCAN+rVV10", "program": "dft", "known_error": "In our tests of HSE06 on 19 crystals without moments, the electronic permittivity was typically 2% from the measured one, and at worst 35% too low."}, "notes": ["Those differ slightly, which adds to the error of any difference between the runs, and can by itself fail a check.", "The indices and the reflectance, at normal incidence, hold well below the gap and above the vibrations, and the polarisability is by Clausius and Mossotti's relation. A single permittivity is a mean over directions, and the single index and the reflectance follow from the mean electronic permittivity. The principal indices are listed lowest first, and the birefringence is their spread.", "Tensors have x along a and y in the plane of a and b, and a Born tensor is that of the atom at its site's listed position, with a row for each direction of the field. An element's sites are numbered in the structure's order.", "The structure's stability wasn't tested in HSE06.", "The remaining notes are on the crystal's structure and ground state.", "The gap in r²SCAN+rVV10 is typically 20 to 30% too narrow, by our tests."], "caution": "Some of these results are doubtful; see the notes after them.", "values": {"electronic_permittivity": 5.78, "refractive_index": 2.4, "principal_refractive_indices": [2.402, 2.403, 2.405], "birefringence": 0.002, "reflectance_below_the_gap": 0.17, "electronic_polarisability_Å3_per_formula_unit": 23.9, "electronic_permittivity_tensor": [[5.77, 0, 0], [0, 5.77, 0], [0, 0, 5.78]], "born_charges_e": [{"site": "Cd1", "mean": 2.23, "tensor": [[2.25, -0.02, 0.02], [-0.02, 2.24, 0], [0.01, 0.03, 2.21]]}, {"site": "Cd2", "mean": 2.2, "tensor": [[2.21, -0.01, 0], [-0.03, 2.18, -0.01], [0, 0.03, 2.21]]}, {"site": "Cd3", "mean": 2.2, "tensor": [[2.17, 0.01, -0.02], [-0.02, 2.23, -0.01], [0, 0.01, 2.21]]}, {"site": "Se1", "mean": -2.13, "tensor": [[-2.1, -0.04, -0.01], [0.02, -2.15, 0.01], [-0.01, -0.01, -2.14]]}, {"site": "Se2", "mean": -2.13, "tensor": [[-2.14, -0.04, 0], [0.01, -2.12, 0.03], [0, -0.04, -2.14]]}, {"site": "S", "mean": -2.38, "tensor": [[-2.4, -0.01, 0], [-0.01, -2.38, 0.03], [0, -0.03, -2.35]]}]}, "structure": {"cell": {"a": 7.366, "b": 12.766, "c": 7.362, "beta": 109.42}, "sites": [["Cd", "4a", 0, 0.0779, 0], ["Cd", "4a", 0.0025, 0.2439, 0.5121], ["Cd", "4a", 0.0154, 0.4163, 0.0131], ["Se", "4a", 0.3802, 0.084, 0.1332], ["Se", "4a", 0.3814, 0.2524, 0.6327], ["S", "4a", 0.3809, 0.4185, 0.1338]], "relaxed_in": "r²SCAN+rVV10", "starting_structure": "a calculated one from the Alexandria database"}, "ground_state": {"method": "r²SCAN+rVV10", "program": "dft", "energy_above_hull_meV_per_atom": 3, "magnetic_order": "none"}, "notes_on_the_results": {"notes": ["The field's k-mesh was a little too coarse. So HSE06's response is corrected by two thirds of the change that r²SCAN shows from that mesh to a converged one, since HSE06's electronic permittivity changed by about that share in our tests. Uncorrected, the mean electronic permittivity is 5.61.", "Where the gap without exact exchange is narrow or closed, as it is here, HSE06's electronic permittivity can be far off."]}, "run_times": {"this_property": ["HSE06 single point (12 atoms, 3×3×3 k-mesh): 39 s on 16 vCPUs (AMD EPYC).", "HSE06 DFPT permittivity and Born charges with their ground state (12 atoms, 3×3×3 k-mesh): 15 min on 32 vCPUs (AMD EPYC).", "r²SCAN DFPT permittivity and Born charges with their ground state (12 atoms, 3×3×3 k-mesh): 1.8 min on 16 vCPUs (AMD EPYC).", "r²SCAN DFPT permittivity and Born charges with their ground state (12 atoms, 80 k-points, 6×6×6 k-mesh for the density and further k-points of its own for the field's response): 3.9 min on 16 vCPUs (AMD EPYC).", "Together these used 9.7 vCPU-hours."]}}